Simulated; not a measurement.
{"formula": "Ce5NdN6", "space_group": "C2/m", "property": "plasma frequency and Fermi velocity", "method": {"name": "r²SCAN", "program": "Our DFT code and BoltzTraP2 26.3.1", "known_error": "In our tests on 28 metals, its plasma frequencies missed the measured ones by 13% in the median and were mostly too high, most of all in the magnets Fe and FeSn, at 1.7 and 2.6 times the measured."}, "notes": ["BoltzTraP2 interpolated the bands from 286 irreducible k-points. The sums over the Fermi surface are at 300 K, without spin–orbit coupling. The plasma frequency is Drude's, unscreened. All electrons are taken to have one mean free path λ, which isn't calculated. Correlations that make electrons heavier are left out.", "These are the figures of the magnetic order that is given, and can change much with that order.", "Where Ce's 4f states lie at the Fermi level, their correlation can make the real velocity and plasma frequency far lower.", "The remaining notes are on the crystal's structure and ground state.", "Nd is calculated as trivalent, with its 4f electrons held in the core, so their moment and levels are left out. Its PAW file is pslibrary's, regenerated with an added f projector that was set by agreement with VASP.", "r²SCAN leaves the 4f electron of trivalent Ce at the Fermi level, which can make an insulator a metal. A partly filled 4f shell has several states in r²SCAN, and a calculation can end in one that is up to 0.1 eV per atom above the lowest.", "r²SCAN can give a metal moments that are too large, or that the real one lacks, and can choose the wrong order."], "caution": "The crystal's structure or ground state is in some doubt; see the notes after the results.", "values": {"plasma_frequency_eV": 2.81, "rms_fermi_velocity_1e5_m_per_s": 2.36, "resistivity_times_mean_free_path_1e-16_ohm_m2": 21.1, "lowest_plasma_frequency_eV": 2.65, "highest_plasma_frequency_eV": 2.91, "resistivity_times_mean_free_path_along_best_axis_1e-16_ohm_m2": 20.1, "resistivity_times_mean_free_path_along_worst_axis_1e-16_ohm_m2": 23.0, "spin_polarisation_of_current_percent": -61}, "structure": {"cell": {"a": 6.232, "b": 10.791, "c": 6.232, "beta": 109.48}, "sites": [["Ce", "2a", 0, 0, 0], ["Ce", "4g", 0, 0.3334, 0], ["Ce", "4h", 0, 0.1667, 0.5], ["Nd", "2d", 0, 0.5, 0.5], ["N", "4i", 0.2447, 0, 0.754], ["N", "8j", 0.2452, 0.17, 0.2459]], "relaxed_in": "r²SCAN", "starting_structure": "a calculated one from the Alexandria database"}, "ground_state": {"method": "r²SCAN", "program": "our DFT code", "energy_above_hull_meV_per_atom": 2, "magnetic_order_without_the_4f_moments_of_Nd": "ferromagnetic", "kind_of_order_is_decided_in_this_method": false}, "notes_on_the_results": {"notes": ["The plasma frequency is 2.91 eV along b, 2.87 at 13° from a and 2.65 at 13° from the normal to the ab plane, with a root mean square of 2.81.", "The resistivity times λ is 20.1 × 10⁻¹⁶ Ω m² along b, 20.3 along a and 23.0 normal to the ab plane, with a harmonic mean of 21.1.", "The mean plasma frequency is 1.24 eV for the majority spin and 2.52 eV for the minority spin, which add in squares. In these sums the two spins have 0.76 and 0.13 states per eV and atom, with root-mean-square velocities of 1.13 and 5.50 × 10⁵ m/s. With one relaxation time, the current's spin polarisation is 61%, in favour of the minority spin.", "The remaining notes are on the crystal's structure and ground state.", "The magnetic order is undecided, since the lowest states are too close to rank with confidence."]}, "run_times": {"this_property": ["Our DFT code, r²SCAN single point with band energies, 3 runs (12 atoms, 8×8×8 k-mesh, spin-polarised): from 56 s (bands at 129 k-points) to 4.1 min (bands at 320 k-points) on 16 vCPUs (Intel Xeon), summing to 6.2 min.", "BoltzTraP2, band interpolation and Boltzmann transport, 2 runs (12 atoms, 13 bands): 5 s (286 irreducible k-points) and 6 s (129 irreducible k-points) on 4 vCPUs (Intel Xeon).", "Together these used 1.7 vCPU-hours."]}}